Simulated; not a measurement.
{"formula": "Ca2AuGe2", "space_group": "C2/m", "property": "optical response and colour of a metal", "method": {"name": "r²SCAN", "program": "dft", "known_error": "In our tests on 21 metals, its reflectance near 633 nm missed the measured one by 4 percentage points in the median, but by 19 to 28 in copper, TiN and AuAl₂, and in an earlier test by 38 in VN."}, "notes": ["The spectrum is that of independent particles, without local fields or spin–orbit coupling. The free electrons' damping isn't calculated, but taken as 0.1 eV. The transitions between bands are smeared by 0.1 eV, and their lifetimes, which would smooth peaks and dips, are left out.", "A reflectance is a flat surface's at normal incidence, and the colour is that of its mirror reflection in daylight. They and ε are means over polarisations. The film is free-standing and has that mean ε, and the sunlight is AM1.5G. The sphere is far smaller than the wavelength, and a value for a range is a mean over photon energy.", "r²SCAN puts the filled d bands of Au too high, so any transitions from them begin too low, in a true metal by some tenths of an eV.", "The lowest plasmon is taken as the first energy at which ε₁ rises through zero with an ε₂ under 2, or under 5 if that zero is sharp. The strongest peak of energy loss can lie far higher. Over 8 eV ε₁ often grazes zero, so the plasmon can be many eV wide, and another zero could have counted. Its energy hasn't been tested against measurement."], "structure": {"cell": {"a": 10.72, "b": 4.467, "c": 10.757, "beta": 118.54}, "sites": [["Ca", "4i", 0.0231, 0, 0.3315], ["Ca", "4i", 0.1895, 0, 0.108], ["Au", "4i", 0.2662, 0, 0.6632], ["Ge", "4i", 0.3671, 0, 0.4423], ["Ge", "4i", 0.4813, 0, 0.1083]], "relaxed_in": "r²SCAN", "starting_structure": "a calculated one from the Alexandria database"}, "values": {"unscreened_plasma_energy_of_free_electrons_eV": 3.21, "least_unscreened_plasma_energy_over_polarisations_eV": 2.15, "polarisation_of_plasmon_and_onset": "in the direction in which the crystal conducts best", "lowest_plasmon_eV": 13.19, "interband_onset_eV": null, "reflectance_percent": {"450 nm": 49, "550 nm": 44, "633 nm": 43, "650 nm": 43}, "permittivity_at_633_nm": {"ε1": 9.9, "ε2": 15}, "interband_ε2": {"0.5 eV": 13, "0.75 eV": 9.0, "1 eV": 8.7, "1.25 eV": 11, "1.5 eV": 15, "2 eV": 15, "3 eV": 16, "5 eV": 5.6}, "colour_CIELAB": {"L*": 72, "a*": 1, "b*": -5, "C*": 5}, "sunlight_absorbed_by_an_opaque_piece_percent": 55, "daylight_through_a_10_nm_film_percent": 27, "width_of_hyperbolic_range_eV": 0.12, "absorption_of_a_small_sphere_in_water_um2_per_um3": {"400 to 700 nm": 12, "700 to 1350 nm": 6.4}, "mean_interband_ε2_from_800_to_2500_nm": 11}, "ground_state": {"method": "r²SCAN", "program": "dft", "energy_above_hull_meV_per_atom": 11, "magnetic_order": "none"}, "notes_on_the_results": {"notes": ["The free electrons' plasma energy is 3.21 eV (4.0 along b, 3.3 nearly perpendicular to the bc plane and 2.2 at 10° from c). The plasmon is given for light polarised in the direction in which the crystal conducts best. That polarisation's ε₁ first rises through zero at 1.05 eV, but with an ε₂ of 8.3 that is too damped to count as a plasmon. The lowest zero that is sharp, or has little loss, is the plasmon at 13.19 eV.", "Up to 8 eV, the mean ε₂ of the transitions between bands has a local peak of 17 at 2.5 eV. For light polarised in the direction in which the crystal conducts best, the ε₂ of the transitions between bands is already over 1 at 0.3 eV, the lowest energy that is looked at, so no onset is given. A clear window, in which it stays under 1 just above the plasmon, is looked for only where the plasmon lies under 5 eV.", "At 633 nm, by axis, ε is 6.2 + 17i nearly perpendicular to the bc plane, 8.1 + 9.5i along b and 15 + 20i at 6° from c. Depending on the polarisation, the reflectance runs from 35 to 49%, a contrast of 13 points by the unrounded values.", "Between 0.5 and 5 eV, a small sphere of it in water absorbs with its most prominent peak at 0.98 eV, where its cross-section for each volume is 6.8 μm² per μm³ and ε is −2.0 + 8.3i for the polarisation that absorbs most. By 5 eV that cross-section has risen further, to 80. The sphere's plasmon needs ε₁ near −3.5 and a small ε₂.", "From 0.70 eV to 0.82 eV the crystal is hyperbolic: ε₁ is negative for one polarisation and positive for another, and in both larger in size than ε₂. The loss matters least at 0.77 eV, where ε is −12 + 8.3i along b and 11 + 8.1i at 5° from c. Its lower end is set by the positive ε₁, and just beyond it ε is 9.1 + 9.1i along c. Its upper end is set by the negative ε₁, and just beyond it ε is −7.8 + 8.4i along b."]}, "run_times": {"this_property": ["r²SCAN single point with independent-particle optics (10 atoms, 288 k-points, 144-point k-mesh for the optics, 152 bands, k·p interpolation between the k-points): 42 s on 16 vCPUs (AMD EPYC)."]}}